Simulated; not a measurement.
{"series": "dissociative adsorption, as the site changes (reaction: NH₃(g) → NH₂* + H*; crystal: Si; face: (001)-2×1; cover of the other sites: none; site's atoms: Ge and Ge)", "what_changes": "the site", "about": "These values are gathered from the members' own records, and the series may have further members that aren't given here. A pair of members is compared in the methods that have both. The methods disagree on it if two put it in opposite orders, each by more than any stated margin, and it's otherwise too close to tell if one is within that margin. Signs are counted likewise. A percentage is null where the mean size is within the margin. Agreement between methods doesn't show that they're right.", "quantities": [{"quantity": "the barrier from the lowest earlier minimum on the surface to the saddle, in eV", "methods_and_checks": ["Plane-wave PAW DFT on slabs in the DFT code, with no zero-point terms. A learned potential proposed the structures, r²SCAN+rVV10 converged them, and any other method is a single point on those. This sort of step missed our check against measurements. Against 3 measured activation energies of hydrides' and HCl's sticking on Si(001) and Ge(001), with zero-point terms added and the lowest of our mechanisms for each, r²SCAN+rVV10 was off by 0.33 eV on average (98% of their mean size), and too low in each. On the same structures the error was 0.26 eV (77%) in HSE06-D3(BJ), 0.21 eV (62%) in rev-vdW-DF2, 0.19 eV (57%) in RPBE. An apparent activation energy of sticking is only a rough measure of the saddle's energy from the gas. RPBE has no dispersion term, so can put a state that dispersion binds, as it does a large adsorbed molecule, far too high. The methods' agreement is therefore also counted without it."], "members": [{"member": "at neighbouring atoms of two dimers in one row (bare Ge and bare Ge)", "note": "Its own record lists a doubt.", "r²SCAN+rVV10": 1.64, "HSE06-D3(BJ)": 1.78, "rev-vdW-DF2": 1.6, "RPBE": 1.65}, {"member": "at the two atoms of one dimer (bare Ge and bare Ge)", "note": "Its own record lists a doubt.", "r²SCAN+rVV10": 1.69, "HSE06-D3(BJ)": 1.84, "rev-vdW-DF2": 1.7, "RPBE": 1.73}], "agreement": {"margin": 0.03, "all methods but RPBE": {"on_each_member's_sign": {"agree": 2, "disagree": 0}, "on_each_pair's_order": {"agree": 1, "disagree": 0}}, "all methods": {"on_each_member's_sign": {"agree": 2, "disagree": 0}, "on_each_pair's_order": {"agree": 1, "disagree": 0}}, "HSE06-D3(BJ) against r²SCAN+rVV10": {"on_each_member's_sign": {"agree": 2, "disagree": 0}, "on_each_pair's_order": {"agree": 1, "disagree": 0}, "mean_difference": 0.145, "mean_absolute_difference_as_percent_of_the_mean_size": 8.7, "mean_absolute_difference_in_changes_between_members_as_percent_of_their_mean_size": 20.0}, "rev-vdW-DF2 against r²SCAN+rVV10": {"on_each_member's_sign": {"agree": 2, "disagree": 0}, "on_each_pair's_order": {"agree": 1, "disagree": 0}, "mean_difference": -0.015, "mean_absolute_difference_as_percent_of_the_mean_size": 1.5, "mean_absolute_difference_in_changes_between_members_as_percent_of_their_mean_size": 100.0}, "RPBE against r²SCAN+rVV10": {"on_each_member's_sign": {"agree": 2, "disagree": 0}, "on_each_pair's_order": {"agree": 1, "disagree": 0}, "mean_difference": 0.025, "mean_absolute_difference_as_percent_of_the_mean_size": 1.5, "mean_absolute_difference_in_changes_between_members_as_percent_of_their_mean_size": 60.0}}}, {"quantity": "the largest rise on the whole way from the reactants to the products, any desorption included, in eV", "methods_and_checks": ["Plane-wave PAW DFT on slabs in the DFT code, with no zero-point terms. A learned potential proposed the structures, r²SCAN+rVV10 converged them, and any other method is a single point on those. This sort of step missed our check against measurements. Against 3 measured activation energies of hydrides' and HCl's sticking on Si(001) and Ge(001), with zero-point terms added and the lowest of our mechanisms for each, r²SCAN+rVV10 was off by 0.33 eV on average (98% of their mean size), and too low in each. On the same structures the error was 0.26 eV (77%) in HSE06-D3(BJ), 0.21 eV (62%) in rev-vdW-DF2, 0.19 eV (57%) in RPBE. An apparent activation energy of sticking is only a rough measure of the saddle's energy from the gas. RPBE has no dispersion term, so can put a state that dispersion binds, as it does a large adsorbed molecule, far too high. The methods' agreement is therefore also counted without it."], "members": [{"member": "at neighbouring atoms of two dimers in one row (bare Ge and bare Ge)", "note": "Its own record lists a doubt.", "r²SCAN+rVV10": 1.64, "HSE06-D3(BJ)": 1.78, "rev-vdW-DF2": 1.6, "RPBE": 1.65}, {"member": "at the two atoms of one dimer (bare Ge and bare Ge)", "note": "Its own record lists a doubt.", "r²SCAN+rVV10": 1.69, "HSE06-D3(BJ)": 1.84, "rev-vdW-DF2": 1.7, "RPBE": 1.73}], "agreement": {"margin": 0.03, "all methods but RPBE": {"on_each_member's_sign": {"agree": 2, "disagree": 0}, "on_each_pair's_order": {"agree": 1, "disagree": 0}}, "all methods": {"on_each_member's_sign": {"agree": 2, "disagree": 0}, "on_each_pair's_order": {"agree": 1, "disagree": 0}}, "HSE06-D3(BJ) against r²SCAN+rVV10": {"on_each_member's_sign": {"agree": 2, "disagree": 0}, "on_each_pair's_order": {"agree": 1, "disagree": 0}, "mean_difference": 0.145, "mean_absolute_difference_as_percent_of_the_mean_size": 8.7, "mean_absolute_difference_in_changes_between_members_as_percent_of_their_mean_size": 20.0}, "rev-vdW-DF2 against r²SCAN+rVV10": {"on_each_member's_sign": {"agree": 2, "disagree": 0}, "on_each_pair's_order": {"agree": 1, "disagree": 0}, "mean_difference": -0.015, "mean_absolute_difference_as_percent_of_the_mean_size": 1.5, "mean_absolute_difference_in_changes_between_members_as_percent_of_their_mean_size": 100.0}, "RPBE against r²SCAN+rVV10": {"on_each_member's_sign": {"agree": 2, "disagree": 0}, "on_each_pair's_order": {"agree": 1, "disagree": 0}, "mean_difference": 0.025, "mean_absolute_difference_as_percent_of_the_mean_size": 1.5, "mean_absolute_difference_in_changes_between_members_as_percent_of_their_mean_size": 60.0}}}, {"quantity": "the saddle's energy from the gas, in eV", "methods_and_checks": ["Plane-wave PAW DFT on slabs in the DFT code, with no zero-point terms. A learned potential proposed the structures, r²SCAN+rVV10 converged them, and any other method is a single point on those. This sort of step missed our check against measurements. Against 3 measured activation energies of hydrides' and HCl's sticking on Si(001) and Ge(001), with zero-point terms added and the lowest of our mechanisms for each, r²SCAN+rVV10 was off by 0.33 eV on average (98% of their mean size), and too low in each. On the same structures the error was 0.26 eV (77%) in HSE06-D3(BJ), 0.21 eV (62%) in rev-vdW-DF2, 0.19 eV (57%) in RPBE. An apparent activation energy of sticking is only a rough measure of the saddle's energy from the gas. RPBE has no dispersion term, so can put a state that dispersion binds, as it does a large adsorbed molecule, far too high. The methods' agreement is therefore also counted without it."], "members": [{"member": "at neighbouring atoms of two dimers in one row (bare Ge and bare Ge)", "note": "Its own record lists a doubt.", "r²SCAN+rVV10": -0.05, "HSE06-D3(BJ)": 0.11, "rev-vdW-DF2": 0.12, "RPBE": 0.55}, {"member": "at the two atoms of one dimer (bare Ge and bare Ge)", "note": "Its own record lists a doubt.", "r²SCAN+rVV10": 0.08, "HSE06-D3(BJ)": 0.22, "rev-vdW-DF2": 0.27, "RPBE": 0.69}], "agreement": {"margin": 0.03, "all methods but RPBE": {"on_each_member's_sign": {"agree": 1, "disagree": 1}, "on_each_pair's_order": {"agree": 1, "disagree": 0}}, "all methods": {"on_each_member's_sign": {"agree": 1, "disagree": 1}, "on_each_pair's_order": {"agree": 1, "disagree": 0}}, "HSE06-D3(BJ) against r²SCAN+rVV10": {"on_each_member's_sign": {"agree": 1, "disagree": 1}, "on_each_pair's_order": {"agree": 1, "disagree": 0}, "mean_difference": 0.15, "mean_absolute_difference_as_percent_of_the_mean_size": 230.8, "mean_absolute_difference_in_changes_between_members_as_percent_of_their_mean_size": 15.4}, "rev-vdW-DF2 against r²SCAN+rVV10": {"on_each_member's_sign": {"agree": 1, "disagree": 1}, "on_each_pair's_order": {"agree": 1, "disagree": 0}, "mean_difference": 0.18, "mean_absolute_difference_as_percent_of_the_mean_size": 276.9, "mean_absolute_difference_in_changes_between_members_as_percent_of_their_mean_size": 15.4}, "RPBE against r²SCAN+rVV10": {"on_each_member's_sign": {"agree": 1, "disagree": 1}, "on_each_pair's_order": {"agree": 1, "disagree": 0}, "mean_difference": 0.605, "mean_absolute_difference_as_percent_of_the_mean_size": 930.8, "mean_absolute_difference_in_changes_between_members_as_percent_of_their_mean_size": 7.7}}}, {"quantity": "the adsorption energy, in eV", "methods_and_checks": ["Plane-wave PAW DFT on slabs in the DFT code, with no zero-point terms. A learned potential proposed the structures, r²SCAN+rVV10 converged them, and any other method is a single point on those. This sort of step missed our check against measurements. Against 3 measured activation energies of hydrides' and HCl's sticking on Si(001) and Ge(001), with zero-point terms added and the lowest of our mechanisms for each, r²SCAN+rVV10 was off by 0.33 eV on average (98% of their mean size), and too low in each. On the same structures the error was 0.26 eV (77%) in HSE06-D3(BJ), 0.21 eV (62%) in rev-vdW-DF2, 0.19 eV (57%) in RPBE. An apparent activation energy of sticking is only a rough measure of the saddle's energy from the gas. RPBE has no dispersion term, so can put a state that dispersion binds, as it does a large adsorbed molecule, far too high. The methods' agreement is therefore also counted without it."], "members": [{"member": "at neighbouring atoms of two dimers in one row (bare Ge and bare Ge)", "note": "Its own record lists a doubt.", "r²SCAN+rVV10": -1.68, "HSE06-D3(BJ)": -1.67, "rev-vdW-DF2": -1.49, "RPBE": -1.09}, {"member": "at the two atoms of one dimer (bare Ge and bare Ge)", "note": "Its own record lists a doubt.", "r²SCAN+rVV10": -1.62, "HSE06-D3(BJ)": -1.62, "rev-vdW-DF2": -1.43, "RPBE": -1.04}], "agreement": {"margin": 0.03, "all methods but RPBE": {"on_each_member's_sign": {"agree": 2, "disagree": 0}, "on_each_pair's_order": {"agree": 1, "disagree": 0}}, "all methods": {"on_each_member's_sign": {"agree": 2, "disagree": 0}, "on_each_pair's_order": {"agree": 1, "disagree": 0}}, "HSE06-D3(BJ) against r²SCAN+rVV10": {"on_each_member's_sign": {"agree": 2, "disagree": 0}, "on_each_pair's_order": {"agree": 1, "disagree": 0}, "mean_difference": 0.005, "mean_absolute_difference_as_percent_of_the_mean_size": 0.3, "mean_absolute_difference_in_changes_between_members_as_percent_of_their_mean_size": 16.7}, "rev-vdW-DF2 against r²SCAN+rVV10": {"on_each_member's_sign": {"agree": 2, "disagree": 0}, "on_each_pair's_order": {"agree": 1, "disagree": 0}, "mean_difference": 0.19, "mean_absolute_difference_as_percent_of_the_mean_size": 11.5, "mean_absolute_difference_in_changes_between_members_as_percent_of_their_mean_size": 0.0}, "RPBE against r²SCAN+rVV10": {"on_each_member's_sign": {"agree": 2, "disagree": 0}, "on_each_pair's_order": {"agree": 1, "disagree": 0}, "mean_difference": 0.585, "mean_absolute_difference_as_percent_of_the_mean_size": 35.5, "mean_absolute_difference_in_changes_between_members_as_percent_of_their_mean_size": 16.7}}}, {"quantity": "the reaction energy, in eV", "methods_and_checks": ["Plane-wave PAW DFT on slabs in the DFT code, with no zero-point terms. A learned potential proposed the structures, r²SCAN+rVV10 converged them, and any other method is a single point on those. This sort of step missed our check against measurements. Against 3 measured activation energies of hydrides' and HCl's sticking on Si(001) and Ge(001), with zero-point terms added and the lowest of our mechanisms for each, r²SCAN+rVV10 was off by 0.33 eV on average (98% of their mean size), and too low in each. On the same structures the error was 0.26 eV (77%) in HSE06-D3(BJ), 0.21 eV (62%) in rev-vdW-DF2, 0.19 eV (57%) in RPBE. An apparent activation energy of sticking is only a rough measure of the saddle's energy from the gas. RPBE has no dispersion term, so can put a state that dispersion binds, as it does a large adsorbed molecule, far too high. The methods' agreement is therefore also counted without it."], "members": [{"member": "at neighbouring atoms of two dimers in one row (bare Ge and bare Ge)", "note": "Its own record lists a doubt.", "r²SCAN+rVV10": -0.98, "HSE06-D3(BJ)": -0.85, "rev-vdW-DF2": -0.48, "RPBE": -0.15}, {"member": "at the two atoms of one dimer (bare Ge and bare Ge)", "note": "Its own record lists a doubt.", "r²SCAN+rVV10": -1.09, "HSE06-D3(BJ)": -1.0, "rev-vdW-DF2": -0.76, "RPBE": -0.41}], "agreement": {"margin": 0.03, "all methods but RPBE": {"on_each_member's_sign": {"agree": 2, "disagree": 0}, "on_each_pair's_order": {"agree": 1, "disagree": 0}}, "all methods": {"on_each_member's_sign": {"agree": 2, "disagree": 0}, "on_each_pair's_order": {"agree": 1, "disagree": 0}}, "HSE06-D3(BJ) against r²SCAN+rVV10": {"on_each_member's_sign": {"agree": 2, "disagree": 0}, "on_each_pair's_order": {"agree": 1, "disagree": 0}, "mean_difference": 0.11, "mean_absolute_difference_as_percent_of_the_mean_size": 10.6, "mean_absolute_difference_in_changes_between_members_as_percent_of_their_mean_size": 36.4}, "rev-vdW-DF2 against r²SCAN+rVV10": {"on_each_member's_sign": {"agree": 2, "disagree": 0}, "on_each_pair's_order": {"agree": 1, "disagree": 0}, "mean_difference": 0.415, "mean_absolute_difference_as_percent_of_the_mean_size": 40.1, "mean_absolute_difference_in_changes_between_members_as_percent_of_their_mean_size": 154.5}, "RPBE against r²SCAN+rVV10": {"on_each_member's_sign": {"agree": 2, "disagree": 0}, "on_each_pair's_order": {"agree": 1, "disagree": 0}, "mean_difference": 0.755, "mean_absolute_difference_as_percent_of_the_mean_size": 72.9, "mean_absolute_difference_in_changes_between_members_as_percent_of_their_mean_size": 136.4}}}]}